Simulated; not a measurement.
{"formula": "Zn3SeS2", "space_group": "Cc", "property": "surface energy and band edges", "of": {"face": "(1 0 1)", "terminations": ["Zn3SeS2, with Zn3SeS2 at 1.94 Å beneath it as cut", "Zn3SeS2, with Zn3SeS2 at 1.94 Å beneath it as cut"]}, "method": {"name": "r²SCAN on a slab, with HSE06 for the band edges that are marked so", "program": "dft", "known_error": "In our tests on ten faces, ionisation energies were on average 0.4 eV off in HSE06 and 0.8 in r²SCAN, and up to 1.1 and 1.7 too low (MgO), and seven faces' affinities 0.3 and 0.4 eV off on average, and up to 0.9 and 1.2; the surface energy is untested."}, "notes": ["The cut breaks 6.3 Zn–S (2.33 to 2.35 Å) and 3.1 Zn–Se (2.43 to 2.44 Å) bonds per nm², for the two new faces together.", "The slab's two sides end in the same planes, but their atoms may lie differently, so its energy and stress are their means, and any pair of numbers has one for each.", "The slab is bare and stoichiometric. A learned potential (PET-OMat) chose its cut and starting positions, from which r²SCAN relaxed it, with its middle held. A reconstruction may have been missed.", "The remaining notes are on the crystal's structure and ground state.", "The gap in r²SCAN is typically 20 to 30% too narrow, by our tests."], "values": {"mean_surface_energy_J_per_m2": 0.5, "ionisation_energy_eV": [6.17, 6.17], "electron_affinity_eV": [3.8, 3.8], "ionisation_energy_hse06_eV": [6.56, 6.57], "electron_affinity_hse06_eV": [3.58, 3.58], "mean_tensile_surface_stress_averaged_over_directions_N_per_m": 0.3, "outer_atoms_move_out_from_slab_middle_A": [{"Zn": -0.45, "Se": 0.22, "S": 0.1}, {"Zn": -0.45, "Se": 0.23, "S": 0.09}]}, "structure": {"cell": {"a": 6.712, "b": 11.63, "c": 6.71, "beta": 109.46}, "sites": [["Zn", "4a", 0, 0.0828, 0], ["Zn", "4a", 0.0152, 0.2437, 0.5009], ["Zn", "4a", 0.0183, 0.4102, 0.0132], ["Se", "4a", 0.386, 0.0848, 0.1288], ["S", "4a", 0.3857, 0.2524, 0.6301], ["S", "4a", 0.3865, 0.417, 0.1297]], "relaxed_in": "r²SCAN", "starting_structure": "a calculated one from the Alexandria database", "slab": {"atoms": 108, "thickness_A": 17.4, "surface_cell": {"a": 10.96, "b": 11.63, "gamma": 90.0}}}, "ground_state": {"method": "r²SCAN", "program": "dft", "energy_above_hull_meV_per_atom": 6, "magnetic_order": "none"}, "run_times": {"this_property": ["The learned potential PET-OMat, first guess at the structure, which DFT may not use (12 atoms): 11 s on 4 vCPUs (AMD EPYC).", "The learned potential PET-OMat, screening and relaxations of candidate slabs, 3 runs (at most 128 atoms): from 59 s (1 face) to 4.8 min (15 faces) on 16 vCPUs (AMD EPYC), summing to 7.4 min.", "r²SCAN relaxation in a fixed cell, 2 runs (cell with vacuum, 3 steps): 30 s (24 atoms, 9 k-points) and 2.2 min (72 atoms, 4 k-points) on 4 vCPUs.", "r²SCAN relaxation in a fixed cell (72 atoms, 4 k-points, cell with vacuum, 4 steps): 55 s on 16 vCPUs (AMD EPYC).", "r²SCAN single point, 5 runs: from 11 s (12 atoms, 52 k-points) to 1.8 min (72 atoms, 4 k-points, cell with vacuum) on 4 vCPUs (Intel Xeon), summing to 2.9 min.", "r²SCAN single point (72 atoms, 4 k-points, cell with vacuum): 34 s on 16 vCPUs (AMD EPYC).", "r²SCAN relaxation in a fixed cell, 3 runs (cell with vacuum, 4 steps): from 20 s (36 atoms, 9 k-points) to 96 s (108 atoms, 4 k-points) on 16 vCPUs (AMD EPYC), summing to 3.5 min.", "r²SCAN single point, 2 runs (cell with vacuum): 16 s (24 atoms, 4 k-points) and 50 s (36 atoms, 9 k-points) on 4 vCPUs (AMD EPYC).", "r²SCAN single point, 6 runs (4 k-points, cell with vacuum): from 33 s (72 atoms) to 74 s (108 atoms) on 16 vCPUs (AMD EPYC), summing to 5.2 min.", "r²SCAN single point with band energies, 3 runs (cell with vacuum): from 35 s (36 atoms, 9 k-points, bands at 20 k-points) to 3.8 min (108 atoms, 4 k-points, bands at 14 k-points) on 16 vCPUs (AMD EPYC), summing to 7.8 min.", "r²SCAN single point with band energies, 2 runs (12 atoms, bands at 1 k-point): 10 s (3×3×3 k-mesh) and 12 s (36 k-points) on 4 vCPUs (AMD EPYC).", "HSE06 single point with band energies (12 atoms, 36 k-points, bands at 1 k-point): 15 s on 16 vCPUs (AMD EPYC).", "HSE06 single point, 3 runs (4 k-points, cell with vacuum): from 35 s (24 atoms) to 4.3 min (72 atoms) on 16 vCPUs (AMD EPYC), summing to 8.6 min.", "Together these used 9.6 vCPU-hours.", "These runs were for 3 cuts of its faces together."]}}